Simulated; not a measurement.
{"formula": "CaMg8Ir4", "space_group": "I4/mmm", "property": "electric field gradients and quadrupole couplings", "method": {"name": "r²SCAN", "program": "dft", "known_error": "These runs use's own PAW data, which differ from the ground state's."}, "notes": ["The gradients are for atoms at rest. Vzz is the tensor's principal value of largest size. A coupling is the size of eQVzz/h, for the isotope's tabulated quadrupole moment Q (Stone, IAEA, INDC(NDS)-0833, 2021). A site's number counts its element's sites in the structure's order.", "Spin–orbit coupling is left out, which can move the gradients at and beside Ir. In our tests it moved some heavy elements' by next to nothing, and Bi's in Bi₂Se₃ by over half."], "caution": "Some of these results are doubtful; see the notes after them.", "values": {"sites": {"Ca": {"Vzz_1e21_V_per_m2": 0.75, "asymmetry": 0.0, "isotope": "43Ca", "quadrupole_coupling_size_MHz": 0.738, "highest_NQR_line_MHz": 0.158}, "Mg1": {"Vzz_1e21_V_per_m2": -2.88, "asymmetry": 0.96, "isotope": "25Mg", "quadrupole_coupling_size_MHz": 13.9, "highest_NQR_line_MHz": 3.69}, "Mg2": {"Vzz_1e21_V_per_m2": -3.23, "asymmetry": 0.81, "isotope": "25Mg", "quadrupole_coupling_size_MHz": 15.5, "highest_NQR_line_MHz": 4.24}, "Ir": {"Vzz_1e21_V_per_m2": -44.1, "asymmetry": 0.09, "Vzz_axis": "along c (towards a neighbouring Ir)", "isotope": "191Ir", "quadrupole_coupling_size_MHz": 871, "highest_NQR_line_MHz": 436}}}, "structure": {"cell": {"a": 9.134, "c": 5.7}, "sites": [["Ca", "2a", 0, 0, 0], ["Mg", "8i", 0.3271, 0, 0], ["Mg", "8j", 0.2737, 0.5, 0], ["Ir", "8f", 0.25, 0.25, 0.25]], "relaxed_in": "r²SCAN", "starting_structure": "a calculated one from the Alexandria database"}, "ground_state": {"method": "r²SCAN", "program": "dft", "energy_above_hull_meV_per_atom": 36, "magnetic_order": "none"}, "notes_on_the_results": {"notes": ["Among the atoms of Ir, Vzz lies along 4 different directions.", "By Löwdin's projections in the DFT code, Ir's d orbitals hold 8.64 electrons, and dxy + dx²−y² − (dxz + dyz)/2 − dz² is +0.14, with z along the axis of Vzz. These counts move charge from anions to cations, so they compare only between sites with like neighbours, and to about 0.03 electron. A positive imbalance makes Vzz more positive, but uneven p orbitals, which aren't counted, often outweigh it.", "The gradient at Ir is less sure than the known error says.", "At Ca, Mg1 and Mg2, a coarser mesh of k-points may change the gradient by up to a quarter, or by 0.04 × 10²¹ V/m² where it is small.", "Where the asymmetry is near 1, Vzz's sign and axis say little."]}, "run_times": {"this_property": ["r²SCAN single point with electric field gradients (13 atoms, 864 k-points): 37 s on 4 vCPUs (Intel Xeon).", "r²SCAN single point with electric field gradients on a coarser k-mesh as a check (13 atoms, 360 k-points): 17 s on 4 vCPUs (Intel Xeon).", "r²SCAN single point (13 atoms, 360 k-points): 25 s on 4 vCPUs (AMD EPYC).", "Together these used 5.3 vCPU-minutes."]}}